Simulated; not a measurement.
{"subject": "A step of wet etching: the Si–Ge bond of Si(GeH₃)(OH)₂–GeH₃, attacked in water by OH⁻, with no further water molecules", "context": "The cluster is a free molecule that stands for one site of SiGe, with no lattice to hold it. The etchant is met in TMAH, KOH and ammonia baths. Clusters and etchants are crossed systematically, so this needn't be a workable etch, and one step's rate isn't a film's etch rate.", "cluster_smiles": "O[Si:1](O)([GeH3])[GeH3:2]", "etchant_smiles": "[OH-:3]", "numbered_atoms": "1 is the centre, 2 leaves it, and 3 or an atom like it attacks. Protons on N, O, S and halogens are free to move, so the names are of the starting forms.", "total_charge": -1, "method": {"search": "A learned potential (OrbMol-v2), with a correction for the solvent that we fitted to DFT, searched at random for the complexes, intermediates and saddles, with protons passing directly or by way of the other molecules. It kept only paths on which the named etchant breaks the named bond, though a water may bind the centre too, and which leave the cluster's other bonds whole. So an attack by another of the molecules, on another bond or on a capping group may be faster. Most of that search ran on a quicker network that we taught to copy the potential, which then refined the lowest. All structures are closed shells, so no path by way of radicals, or of the solid's own electrons and holes, was searched.", "structures_and_vibrations": "B3LYP-D4 in PySCF, in a C-PCM continuum of water with SMD's radii (but at least 2 Å for metals), then converged the lowest candidates, followed each saddle downhill to both its ends by relaxations in short steps, and gave the vibrations, by differences of its forces. Its basis is def2-SVP on H to F, and def2-TZVP on heavier atoms without the main groups' f functions, with diffuse functions on N, chalcogens and halogens. Every structure, vibration and energy here is from DFT or beyond. ", "energies": "Final energies are single points by PySCF, in the def2-TZVPD basis with density fitting, in SMD's continuum of water at 25 °C, with SMD18's radii for Br and I and at least 2 Å for each metal. Elements past Kr have def2's scalar-relativistic core potentials, and there is no other relativity, no spin–orbit coupling and no counterpoise correction. The second continuum is C-PCM, with 1.2 times the van der Waals radii (1.32 Å for H, and at least 2.4 Å for metals) and no surface tensions. The values in a vacuum are on the same structures. There most ions with two or more negative charges don't bind their last electrons, which only the basis holds in. CCSD(T) is a composite estimate of its basis limit in a vacuum, with ωB97M-V's solvation energy added: Hartree–Fock in quadruple zeta, MP2's correlation extrapolated from triple and quadruple zeta (both by PySCF), and Psi4's DLPNO-CCSD(T) less its local MP2 in triple zeta, with its normal cut-offs, but for a tight one on pairs and looser ones on triples. The bases are jun-cc-pV(n+d)Z for H, B to F and Al to Cl, cc-pwCVnZ for the d block, and aug-cc-pwCVnZ less its highest diffuse shell for the heavier p block, with core potentials from Cu on. The d block's outer cores and the heavier p block's d shells are correlated, and other cores are frozen. On 14 small reactions of ours, the local approximation was 0.014 eV (0.6% of their mean size) from canonical CCSD(T) on average, and at most 0.04 eV (3%), and bound every complex a little too weakly.", "charges_and_bond_orders": "Charges, Wiberg's bond orders (both in intrinsic atomic orbitals) and frontier levels are ωB97M-V's in SMD. Atoms are numbered by their lines in that point's own structure, and angles are in degrees.", "free_energies": "A free energy adds to each method's energy the zero-point and thermal terms of a rigid rotor and harmonic oscillator, with Grimme's free-rotor entropy for soft modes, at 1 mol/L. Each state is the lowest arrangement that was found for it, with no symmetry number or entropy of conformers, so values are for one bond. Changes of conformer and of hydrogen bonds, the moves of protons away from an intermediate's centre or within the reactants' and products' complexes, and a metal's uptake of water are all taken to be fast.", "barriers_and_rates": "The barrier is the largest rise in free energy along the path, from the separate reactants, their complex, or any intermediate that is reached before that rise's top. B3LYP-D4, with estimated thermal terms, judges which minima off the path are so reached. But where such a minimum seemed deep enough to raise the barrier, and its way in lay within about 30 kJ/mol of that top, ωB97M-V at 25 °C settles it for all methods. Every method's barrier is along the path that is lowest by ωB97M-V, which needn't be its own lowest. Rates are Eyring's, with no tunnelling or recrossing. The continuum is that of pure water at 25 °C at every temperature, which is a rough stand-in for a hot or concentrated bath, and its own entropy is counted in the energy. Bringing molecules together costs a gas's entropy here, so a barrier from the separate reactants probably grows too fast with temperature, by roughly 15 kJ/mol in 100 K, and these rates give no reliable activation energy."}, "known_errors": "These calculations missed their check against measurements, in every method. On 31 measured rates of molecules in water, ωB97M-V's barriers are 13 kJ/mol (17%) off on average, which is over a hundredfold in rate. It orders 49 of 53 clearly different pairs of molecules' rates rightly, but its differences are about as far off as the measured ones are large. Against 19 etch rates of Si, Ge and their compounds, each taken as one site's barrier, it's 27 kJ/mol (30%) off, and orders only 16 of 21 clear pairs rightly, so it doesn't predict selectivities. Its 22 activation energies are 30 kJ/mol (51%) too low on average. No molecule tested an oxidation, fluoride's attack on Si, or any bond of Si or Ge but Si–O, and nothing tested HfO₂, ZrO₂, a low-k film or any III–V compound but AlN. For bonds of Ge, ωB97M-V rightly makes SiGe slower than Si in TMAH, but with a barrier 40 kJ/mol (46%) too high. That of Ge in H₂O₂ is 57 (83%) too high, which wrongly makes it slower than Si there, though it really etches far faster. The continuum alone hydrates a small ion too weakly, so with few waters the separate reactants lie too high, by tens of kJ/mol where there are none, and the levels above them are too low. The barrier can still be much higher, with so little water to carry a proton or hydrate the group that leaves. Water's own path also runs in such a bath, so a barrier above water's doesn't mean that this etchant slows the step. In our own tests, three new searches in place of the one, with an earlier and less thorough way of following them up, moved 102 barriers by 4 kJ/mol (6%) on average, 13 of them by over 10, and by at most 26. Converging and vibrating the structures again in a triple-zeta basis on every atom moved 21 smaller cases' barriers by 1.2 kJ/mol (1.4%) on average, and by at most 4. The forces leave out the grid's response. Adding it, on a finer grid, moved 34 structures' free energies by 0.3 kJ/mol on average (0.4% of a typical barrier), and by at most 3.", "separate_reactants": {"about": "The zero of every level is the cluster alone at 1 mol/L, and the etchant together with its waters at 1 mol/L, each in the continuum.", "cluster": {"centre": "Si2", "centre's_charge": 1.14, "centre's_neighbours": [{"atoms": "Si2–Ge5", "group": "GeH₃, which leaves", "length_ang": 2.399, "bond_order": 0.91, "charge": 0.15}, {"atoms": "Si2–O1", "group": "OH", "length_ang": 1.664, "bond_order": 0.75, "charge": -0.91, "hydrogen_bonds_accepted": 0, "angle_from_the_leaving_atom": 110}, {"atoms": "Si2–O3", "group": "OH", "length_ang": 1.664, "bond_order": 0.75, "charge": -0.91, "hydrogen_bonds_accepted": 0, "angle_from_the_leaving_atom": 110}, {"atoms": "Si2–Ge4", "group": "GeH₃", "length_ang": 2.386, "bond_order": 0.94, "charge": 0.19, "angle_from_the_leaving_atom": 115}], "highest_filled_eV": -9.09, "lowest_empty_eV": 0.843}, "etchant_with_its_waters": {"molecules": "OH⁻", "highest_filled_eV": -9.125}}, "mechanism": "associative: the centre takes a new group, and the bond breaks afterwards", "lowest_path_found": [{"point": "the reactants' complex", "molecules": "Ge₂SiH₇O₂⁻ + H₂O", "free_energy_at_25_C_kJ_per_mol": {"ωB97M-V": -55.1, "PBE0-D3(BJ)": -60.1, "r²SCAN-D4": -66.3, "LC-ωPBE-D3(BJ)": -51.2, "CCSD(T)": -59.4, "ωB97M-V in C-PCM": -80.4}, "energy_without_thermal_terms_by_ωB97M-V_kJ_per_mol": -90.5, "centre": "Si2", "centre's_charge": 1.19, "centre's_neighbours": [{"atoms": "Si2–Ge5", "group": "GeH₃, which leaves", "length_ang": 2.406, "bond_order": 0.87, "charge": 0.11}, {"atoms": "Si2–O1", "group": "OH", "length_ang": 1.688, "bond_order": 0.68, "charge": -0.93, "hydrogen_bonds_accepted": 0, "angle_from_the_leaving_atom": 101}, {"atoms": "Si2–O3", "group": "O", "length_ang": 1.589, "bond_order": 1.03, "charge": -1.13, "hydrogen_bonds_accepted": 1, "angle_from_the_leaving_atom": 114}, {"atoms": "Si2–Ge4", "group": "GeH₃", "length_ang": 2.417, "bond_order": 0.84, "charge": 0.07, "angle_from_the_leaving_atom": 109}]}, {"point": "saddle 1", "what": "Between the two ends of its descents, Si2–O6 forms and H7 moves from O6 to O1.", "unstable_mode_per_cm": "188i", "that_mode_mostly_changes": ["Si2–O6"], "free_energy_at_25_C_kJ_per_mol": {"ωB97M-V": -0.6, "PBE0-D3(BJ)": 0.4, "r²SCAN-D4": -7.4, "LC-ωPBE-D3(BJ)": 6.7, "CCSD(T)": 2.4, "ωB97M-V in C-PCM": -31.2}, "energy_without_thermal_terms_by_ωB97M-V_kJ_per_mol": -40.6, "centre": "Si2", "centre's_charge": 1.19, "centre's_neighbours": [{"atoms": "Si2–Ge5", "group": "GeH₃, which leaves", "length_ang": 2.393, "bond_order": 0.88, "charge": 0.13}, {"atoms": "Si2–O1", "group": "OH", "length_ang": 1.671, "bond_order": 0.73, "charge": -0.93, "hydrogen_bonds_accepted": 0, "angle_from_the_leaving_atom": 115}, {"atoms": "Si2–O3", "group": "OH", "length_ang": 1.671, "bond_order": 0.73, "charge": -0.93, "hydrogen_bonds_accepted": 0, "angle_from_the_leaving_atom": 115}, {"atoms": "Si2–Ge4", "group": "GeH₃", "length_ang": 2.415, "bond_order": 0.87, "charge": 0.12, "angle_from_the_leaving_atom": 106}, {"atoms": "Si2–O6", "group": "OH", "length_ang": 2.415, "bond_order": 0.18, "charge": -1.09, "hydrogen_bonds_accepted": 0, "angle_from_the_leaving_atom": 83}]}, {"point": "intermediate 1", "what": "an adduct", "molecules": "Ge₂SiH₉O₃⁻", "free_energy_at_25_C_kJ_per_mol": {"ωB97M-V": -55.3, "PBE0-D3(BJ)": -53.9, "r²SCAN-D4": -63.3, "LC-ωPBE-D3(BJ)": -41.3, "CCSD(T)": -55.5, "ωB97M-V in C-PCM": -90.4}, "energy_without_thermal_terms_by_ωB97M-V_kJ_per_mol": -95.8, "centre": "Si2", "centre's_charge": 1.38, "centre's_neighbours": [{"atoms": "Si2–Ge5", "group": "GeH₃, which leaves", "length_ang": 2.637, "bond_order": 0.6, "charge": -0.1}, {"atoms": "Si2–O1", "group": "OH", "length_ang": 1.695, "bond_order": 0.68, "charge": -0.92, "hydrogen_bonds_accepted": 0, "angle_from_the_leaving_atom": 83}, {"atoms": "Si2–O3", "group": "OH", "length_ang": 1.75, "bond_order": 0.57, "charge": -0.96, "hydrogen_bonds_accepted": 0, "angle_from_the_leaving_atom": 174}, {"atoms": "Si2–Ge4", "group": "GeH₃", "length_ang": 2.419, "bond_order": 0.83, "charge": 0.07, "angle_from_the_leaving_atom": 88}, {"atoms": "Si2–O6", "group": "OH", "length_ang": 1.697, "bond_order": 0.68, "charge": -0.92, "hydrogen_bonds_accepted": 0, "angle_from_the_leaving_atom": 91}]}, {"point": "saddle 2", "what": "Between the two ends of its descents, Si2–Ge5 breaks.", "unstable_mode_per_cm": "85i", "that_mode_mostly_changes": ["Si2–Ge5"], "free_energy_at_25_C_kJ_per_mol": {"ωB97M-V": -55.7, "PBE0-D3(BJ)": -53.6, "r²SCAN-D4": -62.9, "LC-ωPBE-D3(BJ)": -39.0, "CCSD(T)": -54.7, "ωB97M-V in C-PCM": -91.2}, "energy_without_thermal_terms_by_ωB97M-V_kJ_per_mol": -95.6, "note": "By ωB97M-V, with the thermal terms, it lies under a neighbouring minimum, and so is no barrier from that side.", "centre": "Si2", "centre's_charge": 1.41, "centre's_neighbours": [{"atoms": "Si2–Ge5", "group": "GeH₃, which leaves", "length_ang": 2.771, "bond_order": 0.5, "charge": -0.18}, {"atoms": "Si2–O1", "group": "OH", "length_ang": 1.687, "bond_order": 0.69, "charge": -0.92, "hydrogen_bonds_accepted": 0, "angle_from_the_leaving_atom": 89}, {"atoms": "Si2–O3", "group": "OH", "length_ang": 1.733, "bond_order": 0.59, "charge": -0.96, "hydrogen_bonds_accepted": 0, "angle_from_the_leaving_atom": 174}, {"atoms": "Si2–Ge4", "group": "GeH₃", "length_ang": 2.402, "bond_order": 0.85, "charge": 0.09, "angle_from_the_leaving_atom": 86}, {"atoms": "Si2–O6", "group": "OH", "length_ang": 1.686, "bond_order": 0.69, "charge": -0.92, "hydrogen_bonds_accepted": 0, "angle_from_the_leaving_atom": 82}]}, {"point": "intermediate 2", "what": "an intermediate with the bond broken and a new group on the centre", "molecules": "GeSiH₆O₃ + GeH₃⁻", "free_energy_at_25_C_kJ_per_mol": {"ωB97M-V": -95.1, "PBE0-D3(BJ)": -89.7, "r²SCAN-D4": -100.4, "LC-ωPBE-D3(BJ)": -72.2, "CCSD(T)": -94.1, "ωB97M-V in C-PCM": -131.2}, "energy_without_thermal_terms_by_ωB97M-V_kJ_per_mol": -129.2, "centre": "Si2", "centre's_charge": 1.59, "centre's_neighbours": [{"atoms": "Si2–Ge5", "group": "GeH₃, which leaves", "length_ang": 3.862, "bond_order": 0, "charge": -0.41}, {"atoms": "Si2–O1", "group": "OH", "length_ang": 1.653, "bond_order": 0.72, "charge": -0.92, "hydrogen_bonds_accepted": 0, "angle_from_the_leaving_atom": 71}, {"atoms": "Si2–O3", "group": "OH", "length_ang": 1.646, "bond_order": 0.75, "charge": -0.91, "hydrogen_bonds_accepted": 0, "angle_from_the_leaving_atom": 158}, {"atoms": "Si2–Ge4", "group": "GeH₃", "length_ang": 2.385, "bond_order": 0.87, "charge": 0.1, "angle_from_the_leaving_atom": 87}, {"atoms": "Si2–O6", "group": "OH", "length_ang": 1.644, "bond_order": 0.75, "charge": -0.93, "hydrogen_bonds_accepted": 0, "angle_from_the_leaving_atom": 60}]}, {"point": "saddle 3", "what": "Between the two ends of its descents, H8 moves from O3 to Ge5.", "unstable_mode_per_cm": "1390i", "that_mode_mostly_changes": ["O3–H8", "Ge5–H8"], "free_energy_at_25_C_kJ_per_mol": {"ωB97M-V": -76.1, "PBE0-D3(BJ)": -76.4, "r²SCAN-D4": -93.9, "LC-ωPBE-D3(BJ)": -62.3, "CCSD(T)": -74.1, "ωB97M-V in C-PCM": -111.0}, "energy_without_thermal_terms_by_ωB97M-V_kJ_per_mol": -96.6, "centre": "Si2", "centre's_charge": 1.58, "centre's_neighbours": [{"atoms": "Si2–Ge5", "group": "GeH₄, which leaves", "length_ang": 4.133, "bond_order": 0, "charge": -0.09}, {"atoms": "Si2–O1", "group": "OH", "length_ang": 1.67, "bond_order": 0.69, "charge": -0.93, "hydrogen_bonds_accepted": 0, "angle_from_the_leaving_atom": 134}, {"atoms": "Si2–O3", "group": "O", "length_ang": 1.599, "bond_order": 0.93, "charge": -1.05, "hydrogen_bonds_accepted": 1, "angle_from_the_leaving_atom": 41}, {"atoms": "Si2–Ge4", "group": "GeH₃", "length_ang": 2.394, "bond_order": 0.84, "charge": 0.06, "angle_from_the_leaving_atom": 72}, {"atoms": "Si2–O6", "group": "OH", "length_ang": 1.665, "bond_order": 0.7, "charge": -0.93, "hydrogen_bonds_accepted": 0, "angle_from_the_leaving_atom": 120}], "other_changing_bonds": [{"atoms": "O3–H8", "length_ang": 1.295, "bond_order": 0.34}, {"atoms": "Ge5–H8", "length_ang": 1.802, "bond_order": 0.6}]}, {"point": "the products' complex", "molecules": "GeSiH₅O₃⁻ + GeH₄", "free_energy_at_25_C_kJ_per_mol": {"ωB97M-V": -138.9, "PBE0-D3(BJ)": -123.9, "r²SCAN-D4": -140.8, "LC-ωPBE-D3(BJ)": -127.0, "CCSD(T)": -137.3, "ωB97M-V in C-PCM": -155.3}, "energy_without_thermal_terms_by_ωB97M-V_kJ_per_mol": -168.1, "centre": "Si2", "centre's_charge": 1.56, "centre's_neighbours": [{"atoms": "Si2–Ge5", "group": "GeH₄, which leaves", "length_ang": 4.275, "bond_order": 0, "charge": 0.39}, {"atoms": "Si2–O1", "group": "OH", "length_ang": 1.678, "bond_order": 0.66, "charge": -0.93, "hydrogen_bonds_accepted": 0}, {"atoms": "Si2–O3", "group": "OH", "length_ang": 1.68, "bond_order": 0.67, "charge": -0.94, "hydrogen_bonds_accepted": 0}, {"atoms": "Si2–Ge4", "group": "GeH₃", "length_ang": 2.404, "bond_order": 0.81, "charge": 0.03}, {"atoms": "Si2–O6", "group": "O", "length_ang": 1.573, "bond_order": 1.1, "charge": -1.21, "hydrogen_bonds_accepted": 0}]}], "barrier": {"at_25_C_kJ_per_mol": {"ωB97M-V": 54.6, "PBE0-D3(BJ)": 60.5, "r²SCAN-D4": 58.9, "LC-ωPBE-D3(BJ)": 57.9, "CCSD(T)": 61.8, "ωB97M-V in C-PCM": 49.2}, "range_over_the_methods_kJ_per_mol": 12.6, "that_range_as_percent_of_ωB97M-V's_barrier": 23, "by_ωB97M-V_it_runs": "from the reactants' complex to saddle 1", "its_parts_by_ωB97M-V_kJ_per_mol": {"energy_in_a_vacuum": 21.1, "the_continuum": 28.8, "zero_point_energy": -0.5, "thermal_enthalpy": -3.5, "minus_T_times_entropy": 8.7}, "the_same_rise_by_the_structures'_B3LYP-D4_kJ_per_mol": 68.0}, "rates": [{"celsius": 25, "barrier_by_ωB97M-V_kJ_per_mol": 54.6, "log10_of_the_rate_per_second_with_1_mol_per_L_of_etchant": {"ωB97M-V": 3.2, "PBE0-D3(BJ)": 2.2, "r²SCAN-D4": 2.5, "LC-ωPBE-D3(BJ)": 2.6, "CCSD(T)": 2.0, "ωB97M-V in C-PCM": 4.2}, "log10_of_the_dilute_rate_constant_from_the_separate_reactants_by_ωB97M-V_L_per_mol_s": "so high that the reactants' meeting would limit it"}, {"celsius": 80, "barrier_by_ωB97M-V_kJ_per_mol": 55.8, "log10_of_the_rate_per_second_with_1_mol_per_L_of_etchant": {"ωB97M-V": 4.6, "PBE0-D3(BJ)": 3.7, "r²SCAN-D4": 4.0, "LC-ωPBE-D3(BJ)": 4.1, "CCSD(T)": 3.5, "ωB97M-V in C-PCM": 5.4}}], "net_reaction": {"about": "That bond's reaction with the neutral reagent, between separate molecules in the continuum with no explicit water, each at 1 mol/L but for water, which is pure. Against eight measured equilibria, ωB97M-V's net reactions are 28 kJ/mol (109%) too favourable for the four in which HF replaces a borate's OH, and 6 (47%) off on average for the rest.", "smiles": "O + O[Si](O)([GeH3])[GeH3] >> O[Si](O)(O)[GeH3] + [GeH4]", "free_energy_at_25_C_kJ_per_mol": {"ωB97M-V": -110.1, "PBE0-D3(BJ)": -94.5, "r²SCAN-D4": -108.8, "LC-ωPBE-D3(BJ)": -100.9, "CCSD(T)": -106.2, "ωB97M-V in C-PCM": -114.1}, "energy_without_thermal_terms_by_ωB97M-V_kJ_per_mol": -93.9}, "other_saddles_or_held_points": {"about": "These are the structures' own B3LYP-D4 energies, with no thermal terms, above the reactants' complex. None is on the paths above.", "list": [{"between": ["the reactants' complex", "intermediate 2"], "is_a_saddle": true, "energy_kJ_per_mol": 76.8, "changing_bonds_ang": ["Si–Ge 2.42", "Si–O 2.47", "O–H 1.71"]}]}, "starts_in_the_search": 13982, "series": ["Si–GeH₃, with OH or GeH₃ on the centre, in which what changes is the number of GeH₃ groups on the centre", "Si(GeH₃)–GeH₃, with H or OH on the centre, in which what changes is the number of OH groups on the centre", "Si(GeH₃)–GeH₃, with OH or F on the centre, in which what changes is the number of F groups on the centre", "M(OH)₂ with two M′H₃ groups, one of which leaves, in which what changes is the elements M and M′", "Si(GeH₃)(OH)₂–GeH₃ with each etchant"], "structures_ang": {"the separate cluster": ["O -1.335 -1.035 1.150", "Si -0.541 0.064 0.185", "O -1.574 1.255 -0.349", "Ge 1.015 1.164 1.622", "Ge 0.428 -1.064 -1.697", "H -1.884 -1.717 0.731", "H -2.167 1.060 -1.092", "H 0.290 1.842 2.804", "H 2.030 0.153 2.190", "H 1.793 2.245 0.845", "H 1.190 -0.071 -2.600", "H 1.421 -2.152 -1.238", "H -0.665 -1.744 -2.552"], "the reactants' complex": ["O -1.500 -1.121 1.213", "Si -0.555 -0.467 -0.023", "O -1.361 0.362 -1.113", "Ge 1.114 0.914 1.049", "Ge 0.521 -2.438 -0.888", "O -1.197 2.987 -1.134", "H -2.025 -0.492 1.731", "H -0.710 3.227 -0.332", "H 1.927 0.177 2.145", "H 2.160 1.469 0.048", "H 0.497 2.160 1.743", "H 1.291 -3.240 0.191", "H -0.474 -3.431 -1.542", "H 1.560 -2.086 -1.982", "H -1.249 1.979 -1.107"], "saddle 1": ["O -0.804 -1.467 1.048", "Si -0.117 -0.048 0.495", "O -0.364 1.328 1.411", "Ge 2.204 -0.477 1.005", "Ge -0.204 0.278 -1.874", "O -2.493 0.349 0.330", "H -1.765 -1.331 0.889", "H -1.313 1.534 1.257", "H 3.130 0.696 0.586", "H 2.499 -0.725 2.510", "H 2.759 -1.720 0.261", "H -1.116 -0.762 -2.568", "H 1.188 0.161 -2.550", "H -0.754 1.676 -2.245", "H -2.850 0.508 -0.555"], "intermediate 1": ["O -1.502 -1.031 -1.010", "Si -0.184 -0.819 0.036", "O 0.446 -2.391 -0.409", "Ge 1.780 0.383 -0.705", "Ge -1.332 1.505 0.518", "O -0.279 -1.243 1.676", "H -1.451 -1.868 -1.498", "H 1.264 -2.628 0.049", "H 2.101 1.621 0.176", "H 1.572 0.959 -2.134", "H 3.106 -0.431 -0.786", "H -2.886 1.549 0.786", "H -0.812 2.396 1.712", "H -1.221 2.536 -0.666", "H -0.603 -0.539 2.255"], "saddle 2": ["O -1.522 0.271 -1.423", "Si -0.275 0.766 -0.399", "O -0.908 2.365 -0.186", "Ge -0.381 0.090 1.904", "Ge 0.977 -1.665 -0.849", "O 1.168 1.348 -1.046", "H -1.449 -0.647 -1.721", "H -1.779 2.400 0.233", "H -1.243 0.979 2.850", "H 1.037 0.060 2.532", "H -0.928 -1.354 2.052", "H 2.203 -1.992 0.097", "H 0.212 -3.051 -0.740", "H 1.688 -1.888 -2.249", "H 1.199 2.319 -1.054"], "intermediate 2": ["O -1.473 -1.105 -0.212", "Si -0.436 -0.343 -1.249", "O -0.831 -0.824 -2.773", "Ge 1.817 -0.865 -0.667", "Ge -0.606 1.686 2.032", "O -0.696 1.280 -1.294", "H -1.416 -0.826 0.724", "H -0.670 -1.745 -3.027", "H 2.087 -0.498 0.808", "H 2.112 -2.371 -0.838", "H 2.822 -0.085 -1.541", "H -1.039 0.146 2.259", "H 0.622 1.601 3.053", "H -1.641 2.251 3.114", "H -0.652 1.698 -0.390"], "saddle 3": ["O 1.177 2.651 -0.501", "Si 0.534 1.402 0.401", "O -1.057 1.280 0.288", "Ge 1.641 -0.629 -0.217", "Ge -2.356 -1.472 -0.289", "O 0.951 1.805 1.961", "H 1.032 2.619 -1.459", "H -1.595 0.126 0.048", "H 3.171 -0.553 0.009", "H 1.132 -1.842 0.597", "H 1.432 -0.979 -1.709", "H -3.893 -1.522 -0.628", "H -1.775 -2.298 -1.496", "H -2.285 -2.555 0.851", "H 1.889 1.967 2.145"], "the products' complex": ["O -1.274 -1.464 -0.179", "Si -1.120 0.004 -0.978", "O -2.230 -0.297 -2.203", "Ge 1.047 0.032 -2.019", "Ge 0.678 0.270 2.891", "O -1.366 1.295 -0.114", "H -0.866 -1.499 0.699", "H 1.554 0.205 1.630", "H 2.217 0.124 -1.005", "H 1.353 -1.217 -2.889", "H 1.235 1.246 -2.968", "H -0.467 -0.752 2.775", "H 1.531 -0.070 4.127", "H 0.091 1.683 3.048", "H -2.384 0.438 -2.814"]}, "run_times": ["search by a learned potential (OrbMol-v2) plus a model of solvation, 3 runs (11 to 15 atoms): 26 to 1,514 s each on 16 vCPUs (AMD EPYC, Intel Xeon).", "convergence of saddles, with the descents to their ends, by B3LYP-D4 in C-PCM water, in PySCF, 4 runs (15 atoms): 317 to 571 s each on 8 vCPUs (AMD EPYC, Intel Xeon).", "relaxation of the lowest candidates by B3LYP-D4 in C-PCM water, in PySCF, 4 runs (15 atoms): 191 to 259 s each on 8 vCPUs (AMD EPYC, Intel Xeon).", "vibrations by B3LYP-D4 in C-PCM water, in PySCF, 8 runs (13 to 15 atoms): 135 to 261 s each on 16 vCPUs (AMD EPYC, Intel Xeon).", "def2-TZVPD single points in PySCF, in four functionals in SMD water, and in ωB97M-V also in C-PCM and a vacuum, 13 runs (2 to 15 atoms): 11 to 289 s each on 4 vCPUs (AMD EPYC, Intel Xeon).", "relaxation of the lowest candidates by B3LYP-D4 in C-PCM water, in PySCF, 5 runs (2 to 13 atoms): 13 to 197 s each on 4 vCPUs (AMD EPYC).", "search by a learned potential (OrbMol-v2) plus a model of solvation, 3 runs (2 to 5 atoms): 10 to 15 s each on 4 vCPUs (AMD EPYC).", "vibrations by B3LYP-D4 in C-PCM water, in PySCF, 4 runs (2 to 11 atoms): 4 to 237 s each on 4 vCPUs (AMD EPYC, Intel Xeon)."]}